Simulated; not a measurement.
{"film": "Ru", "face": "Ru(10-11)", "precursor": "Ru(PhEt)(chd)", "co_reactants": ["O2", "H2"], "abbreviations": {"PhEt": "ethylbenzene, C8H10", "chd": "1,3-cyclohexadiene, C6H8", "C6H6": "benzene, C6H6"}, "about": "A calculated cycle of thermal atomic layer deposition (ALD), in growth on one face of the film itself, so it says nothing of nucleation on another material. Its values are calculated, and use a measurement only where they say so. The precursor and the process may never have been tried, and volatility wasn't calculated. * marks an adsorbed species, (g) a gas and (s) a solid. Formulas show which atoms are joined, and no multiple bonds.", "caveat": "In rev-vdW-DF2's tests of this slab with Cl, CO and an adatom, a finer k-mesh than the energies' moved an energy of adsorption by up to 0.02 eV (1.0%), a wider cell (where the site was the same) by 0.008 eV (0.4%), and more held layers by 0.09 eV (4.8%), where the percentages are of those energies' mean size.", "series": ["Thermal ALD on Ru(10-11) with O2 and then H2, in which the metal's precursor changes", "Thermal ALD on Ru(10-11) from Ru(PhEt)(chd), in which the co-reactant changes", "Thermal ALD from Ru(PhEt)(chd) and O2 and then H2, in which the film or its face changes"], "conditions": "Ru(PhEt)(chd) at 10 Pa for 2 s, then O2 at 100 Pa for 10 s, then H2 at 100 Pa for 10 s, each followed by 5 s in vacuum.", "method": {"slab": "The slab was cut from the crystal at rev-vdW-DF2's lattice (a = 2.711, c = 4.276 Å), and is 6.5 Å thick, with its lowest 50% of atoms held. In rev-vdW-DF2 its surface energy is 10% above that of the lowest face that was tried, (0001).", "dft": "Plane-wave PAW DFT in our DFT code. Each adsorbed fragment and each step was calculated alone on a slab about 11 to 14 Å wide. Learned potentials proposed poses and paths, and rev-vdW-DF2 gave the structures and the adsorbates' harmonic vibrations. r²SCAN+rVV10, optB88-vdW and RPBE are single points on those. optB88-vdW is close kin to rev-vdW-DF2, so their agreement shows little. RPBE has no dispersion, and can leave a molecule unbound on those structures, which acts as a false barrier to its landing, so its kinetics means little for bulky precursors.", "network": "The steps were listed by rule: the loss of each ligand, the scissions of small fragments, chosen transfers of H and of ligands, and the ways to volatile products. A step outside that list may be faster. A metal complex or silane that any of our cycles doses is taken only in the pose in which it lands, even where a step makes it on the face. Some have a form that is lower by 0.2 to about 2 eV, so such a step can be far too slow. A larger ligand breaks down only by the one or two routes that a rough search with the learned potential PET-MAD found easiest, and takes H in one order. That choice matters: for one Ru precursor, adding other cycles' carbon fragments cut the growth 7 to 600 times, and the precursor's own deposition thousands of times.", "rates": "Harmonic transition-state theory, on the adsorbates' own modes less a saddle's lowest, with those under 50 cm⁻¹ raised to that, and ideal gases with their full entropy. There's no tunnelling, and equivalent paths count once. Diffusion and a molecule's landing in its adsorbed state are assumed to have no barrier. An atom joins or leaves a solid, with no barrier, as a bare adatom. On a flat face a lone one usually lies well above the solid, so the last ligand may leave more easily at a real step or island. A metal atom can also do so with one of the face's O, as at a kink, and in a further run with one halogen. Either can give etching, which may or may not be real. Where DFT's layers of a compound film's own elements, or of Al or Zn, gather into islands, atoms also pass straight between those and the solids, which can speed etching as well as growth, though a step's values are a lone adatom's. Other atoms first have to leave theirs.", "simulation": "Our own mean-field rate equations, with 15 sites a nm² and nothing fitted to measurements, ran from the clean face for up to 100 cycles. Residues can go on building up for thousands, so even a growth that isn't marked as still changing may later fall, or stop. By-products never return, one with a metal, Si or B but no C or H leaves no faster than its vapour pressure in that functional allows (where it isn't also a reactant, and the calculated solids and 100 Pa of O2 can make it up; RPBE's is often many powers of ten above the others', and can give false etching), and the face keeps its structure. In a cycle, residues stay on top and block the face, and a solid that their chemical potentials favour is only noted. The precursor was also run by itself, on the steps that all its cycles on this face share, and once more with its metal's carbides, nitrides, oxides and phosphides free to grow and one atomic layer of the film within reach. Any carbon of its own can also become graphite, with no barrier, in a third such run, and in no other. In those three its own O, and its N except on a nitride, are crowded as its other fragments are. No other solid has a surface of its own, so the model can miss the growth of an oxide that ends a real window. The cycles ended sooner only where they repeated exactly, or were very slow to integrate. Any others are marked as still changing if their deposit varied by over 5% plus 0.005 atoms a nm² in the last 30, unless they swing. A swing's mean can depend on the time steps. Bare foreign adatoms that are under 1e-20 a site name no solid, unless the face also holds islands of them, or bare carbon chains.", "crowding": "A fragment's binding weakens as in DFT's layers of it, or of one with the same two or more atoms other than H, and steeply beyond the densest, which a small cell can make too sharp for a large ligand. Any other, and NH3, is raised by the layer's spreading pressure times its van der Waals footprint, and if it's volatile by at most its binding. Any attraction in DFT's layers is left out, unless single atoms gather into islands. A gas with a calculated vapour pressure counts as volatile above 1e-4 Pa, a sharp switch that can itself start or stop the growth. Only this cycle's own layers lend their curves, so another cycle on this face may crowd the same fragment differently. A molecule that may lie on top of the layer takes almost no room, so one that evaporates slowly can pile up past a layer. A metal complex's saddle is raised as its reactants are, and any other by the mean of its two sides. There are no hydrogen bonds between unlike species, so NH3 and H2O are hindered too much. In 5678 of our rev-vdW-DF2 calculations of a fragment or a saddle in a layer of another, made after this rule was chosen, the mean rise was 0.52 eV, and 0.80 eV by this rule, whose mean error was 0.50 eV (77% of the rises' mean size). 40% of those layers were of O, CO, Cl or F, and 75% on pure metals. A full layer can jam, since a step's products need their whole size in it, which can give a false lack of growth. Growth can be very sensitive to those sizes: making one residue 7% smaller cut one cycle's a hundredfold, and giving fragments that differ only in H their own sizes, in place of one, moved some onsets by over 200 K, in several functionals alike. The model also assumes that H crowds only H, that bare metal atoms crowd only each other, that a co-reactant's own O, N, halogen, Si, B, Al or Zn species crowd only each other (but for O beside a halide or oxide precursor), and that all the rest crowd each other. In DFT's layers those groups do crowd each other. The assumption stands in for a real layer's defects and for reactions on top of it, so the groups' amounts can add up to more than a real face holds. One further run has a single group. Where a layer was calculated in two cells, and its lone fragment binds more strongly in the wider one than in the narrower, that gain is left out, as is any smaller repulsion. Here an adsorbed metal atom with two or more O and nothing else is crowded as those O are, since by its footprint it would take the place of a layer of O. DFT's few cells of such oxides among O crowd them less than that, so their escape may be underestimated."}, "checks_against_measurements": ["This model missed our pass mark against published processes (70% of each outcome right, and temperatures within 50 K, better than guessing their median and 75% in order). So did an earlier version, whose cases guided its changes. It ran at its own doses, on flat faces, and is fitted to no case, but wasn't built blind to any. Growth counted, self-limited or not, at any temperature that the paper tried, unless one foreign solid stayed favoured. The figures are rev-vdW-DF2's. Its new cases are too few for a pass. Of 6 processes that grew the metal, it grew it in 3, but all of those are just old cases with one more dose. In 6 that grew an oxide or a nitride, it grew no metal, but nothing else either. For 7 precursors, its temperatures of decomposition were a mean 219 K from the published ones (42% of the absolute temperature; +162 K with its sign), or 120 K (23%; +40 K) if their carbon can become graphite, against 85 K for guessing their median. Many of the published ones are only upper bounds, and one is disputed. On the old cases, which are no test of the changes, it grew the metal in 19 of the 24 that did (RPBE in 4, and rev-vdW-DF2 in 2 if every adsorbate crowds every other), and wrongly in 3 of the 11 that didn't. It was off by 78 K (16%; +58 K) in 18 lowest reported temperatures of growth, against 47 K for guessing, and by 267 K (50%; +255 K) in 8 of decomposition, or 126 K (24%; +37 K) with graphite, against 86 K. Temperatures outside 50 to 650 °C count as those ends, and without graphite 9 of the 15 precursors didn't decompose below 650 °C. Most of the processes that grew the metal burn the ligands of Ru, Rh or Ir, and none confirms the model's growth from a chloride, or of a silicide or an aluminide.", "The model also missed our pass mark on published processes for Co, Cu, Ni, Pt, W and four nitrides, with no silicide or aluminide among them. They were listed beforehand, but the model was then changed after runs on closely related cycles, and a few weren't calculated. In rev-vdW-DF2 it grew the metal in 13 of 15 that did (7 if every adsorbate crowds every other, and 4 in RPBE), though two of those were only a Cu precursor's own decomposition. The count stayed at 13 until more of nitrogen's steps were added, which made it 14, but that came after these results had been seen, so the gain is no test. It grew the metal in just 2 of 12 more that had been set aside as poorer tests. It grew a conducting nitride in 2 of 10 that did, and only from 450 °C. Of 28 that gave an oxide, another nitride or nothing, it wrongly grew the conductor in 11 (4 with that crowding), and nothing in 14. With O₂ or O₃ as the only co-reactant, all 12 processes of Co, Cu, Ni and W really gave oxides, but it gave the metal in 7. It was off by a mean 122 K (23% of the absolute temperature; +89 K with its sign) in 11 lowest reported temperatures of growth, most of all on the nitrides, against 79 K for guessing their median. In 11 temperatures of decomposition, many only bounds and none on Cu or Ni, it was off by 264 K (51%; +264 K), or 135 K (26%; +84 K) with graphite, against 66 K. Those figures count as 650 °C the 2 that didn't grow below that, and the 7 that didn't decompose (1 with graphite).", "Against the tabulated enthalpies of 26 whole reactions of 12 precursors (halides, carbonyls and RuO₄), for each molecule of precursor, the mean absolute error was 1.57 eV (47% of the mean size) in rev-vdW-DF2, 1.59 (47%) in r²SCAN+rVV10, 1.94 (57%) in optB88-vdW and 1.76 (52%) in RPBE. Every one was too far uphill in every method, so the methods' spread doesn't show this error. VASP repeated three of them in all but RPBE, and was a further 0.05 to 0.36 eV uphill (2% to 13% of the error). In rev-vdW-DF2, 93 differences between them of over 0.3 eV (5.1 on average) were 15% off, and 95% had the right sign. So rev-vdW-DF2 missed our pass mark (0.5 eV and 15%). For 3 that burn two precursors' ligands, the mean absolute error was 5.53 eV (8.9% of the mean size) in rev-vdW-DF2, 4.46 (7.1%) in r²SCAN+rVV10, 5.67 (9.1%) in optB88-vdW and 4.88 (7.8%) in RPBE. So rev-vdW-DF2 missed our pass mark (the same).", "Against 15 barriers of small molecules on Ru, Rh, Ir and NiAl, derived from measurements (three are those of functionals that match molecular beams, one of them RPBE), the mean absolute error was 0.41 eV (46% of the mean size) in rev-vdW-DF2, 0.50 (55%) in r²SCAN+rVV10, 0.35 (39%) in optB88-vdW and 0.16 (18%) in RPBE. On average rev-vdW-DF2 put the 7 from the gas 0.56 eV (77%) too low, the 5 splittings on the surface 0.29 eV (31%) too low and the 3 recombinations 0.28 eV (22%) too high. In rev-vdW-DF2, 29 differences between them of over 0.2 eV (0.87 on average) were 58% off, and 86% had the right sign. So rev-vdW-DF2 missed our pass mark (0.2 eV and 25%, with differences under 50% off and 85% right in sign). RPBE met it. Trends between faces are barely tested. No measured case had a halogen, a precursor or a large ligand, or was on Mo or a silicide.", "Against 9 binding energies of H, O and small molecules on Ru, Rh and Ir, derived from measurements, the mean absolute error was 0.33 eV (29% of the mean size) in rev-vdW-DF2, 0.49 (43%) in r²SCAN+rVV10, 0.33 (29%) in optB88-vdW and 0.29 (25%) in RPBE. In rev-vdW-DF2, all of them were too strong. RPBE's error is mostly that of NH₃ and two alkanes, which it binds too weakly or not at all. In rev-vdW-DF2, 7 differences between them of over 0.2 eV (0.61 on average) were 25% off, and 100% had the right sign. So rev-vdW-DF2 missed our pass mark (0.2 eV and 25%, with differences under 50% off and 85% right in sign). Trends between faces are barely tested. No measured case had a halogen, a precursor or a large ligand, or was on Mo or a compound."], "this_network": {"fragments": 132, "steps": {"with a saddle": 215, "with no saddle on their lowest proposed path": 3, "with an estimated top": 6}, "layers": 12}, "how_steps_are_given": "All are for the bare face, and count from reactants that lie apart, so crowding changes them. A rate is the constant times each reactant's coverage, and a landing's is for one site at its dose's pressure. The bonds and the prefactor are rev-vdW-DF2's, and the prefactor goes with the electronic barrier at 300 °C. The lists of fastest steps rank only scissions, chosen transfers and desorption, and not additions or most other reverse steps, which may be faster.", "cycle": {"simulation": "rev-vdW-DF2's at 275 °C", "outcome": "self-limited growth", "its last cycle's balance for each Ru atom, to two figures, without traces but with side reactions, which an endless supply of gas can make huge": "Ru(PhEt)(chd)(g) + 14 O2(g) → Ru(s) + 0.63 C6H6(g) + 10 CO2(g) + 7 H2O(g)", "route": "One closed route along that cycle's net flows, for one unit of Ru. Others run beside it, so its net reaction needn't be the balance. On balance this route takes up no H2.", "net": {"reaction": "Ru(PhEt)(chd)(g) + 37/2 O2(g) → Ru(s) + 14 CO2(g) + 9 H2O(g)", "electronic energy, and free energy at 200, 300 and 400 °C with each gas at 1 bar, in eV": {"rev-vdW-DF2": [-76.82, -78.53, -78.98, -79.44], "r²SCAN+rVV10": [-76.04, -77.75, -78.2, -78.66], "optB88-vdW": [-76.84, -78.56, -79.01, -79.46], "RPBE": [-75.95, -77.67, -78.12, -78.58]}, "agreement": "The functionals agree on the sign at 300 °C, where they differ by up to 0.89 eV, or 1% of its mean size.", "by_other_methods": {"about": "Enthalpy at 298 K, partly from measurement. The gases and the solid's free atoms are in each method, in Gaussians, with rev-vdW-DF2's vibrations. The atoms condense by their elements' measured enthalpies of sublimation (CRC Handbook, 2000), and a compound forms from its elements in rev-vdW-DF2. It has no spin–orbit coupling, whose lowering of a heavy atom would put deposition further downhill. No rate or simulation uses it. Against the tabulated enthalpies of 12 reductions of gaseous halides and oxides by H₂, the mean absolute error was 0.46 eV (20% of the mean size) in ωB97M-V, 0.55 (23%) in ωB97M(2) and 0.35 (15%) in CCSD(T). So ωB97M-V missed our pass mark (0.5 eV and 15%). On the 26 reactions by which the slabs' methods were checked, the mean absolute error was 0.72 eV (21% of the mean size) in ωB97M-V, 0.85 (25%) in ωB97M(2) and 0.32 (9.4%) in CCSD(T). On the 3 that burn ligands, the mean absolute error was 1.68 eV (2.7% of the mean size) in ωB97M-V, 1.68 (2.7%) in ωB97M(2) and 0.32 (2.1%) in CCSD(T) (on the 1 that gave a value). No scored case had Rh or Ir.", "enthalpy_at_25_°C_eV": {"CCSD(T)": -81.24, "ωB97M-V": -80.27, "ωB97M(2)": -79.76}}}, "doses": [{"dose": "Ru(PhEt)(chd)", "sum": "Ru(PhEt)(chd)(g) → Ru(s) + CCHC(C)CHCCHC* + CCHCHCCHC* + 6 H2(g)", "steps": [{"step": "Ru(PhEt)(chd)(g) → Ru(PhEt)(chd)*", "rev-vdW-DF2": [-2.16, 0.0, 3.7, 3.6, 3.6], "r²SCAN+rVV10": [-2.58, 0.0, 3.7, 3.6, 3.6], "optB88-vdW": [-2.11, 0.0, 3.7, 3.6, 3.6], "RPBE": [-0.05, 0.0, -1.2, -1.2, -1.2]}, {"step": "Ru(PhEt)(chd)* → Ru(cyclo[CH2CHCHCHCHCH])(PhEt)* + H*", "note": "Its top is the highest of several saddles.", "rev-vdW-DF2": [-3.46, 0.0, 13.0, 13.1, 13.1], "r²SCAN+rVV10": [-3.8, 0.0, 13.0, 13.1, 13.1], "optB88-vdW": [-3.26, 0.0, 13.0, 13.1, 13.1], "RPBE": [-2.16, 0.42, 10.9, 11.3, 11.5], "bonds_at_the_saddle": "C–H 1.53 Å", "log10_prefactor": 13.1}, {"step": "Ru(cyclo[CH2CHCHCHCHCH])(PhEt)* → Ru(PhEt)* + cyclo[CH2CHCHCHCHCH]*", "rev-vdW-DF2": [-0.15, 0.26, 10.6, 11.0, 11.3], "r²SCAN+rVV10": [-0.13, 0.25, 10.6, 11.0, 11.3], "optB88-vdW": [-0.28, 0.29, 10.2, 10.7, 11.1], "RPBE": [-0.69, 0.37, 9.4, 10.0, 10.5], "bonds_at_the_saddle": "Ru–C 2.39 Å", "log10_prefactor": 13.3}, {"step": "Ru(PhEt)* → Ru(cyclo[C(CHCH3)CHCHCHCHCH])* + H*", "rev-vdW-DF2": [-0.84, 0.55, 8.3, 9.1, 9.7], "r²SCAN+rVV10": [-1.0, 0.56, 8.3, 9.0, 9.6], "optB88-vdW": [-0.62, 0.64, 7.4, 8.3, 9.0], "RPBE": [-0.03, 0.82, 5.5, 6.8, 7.7], "bonds_at_the_saddle": "C–H 1.55 Å", "log10_prefactor": 13.9}, {"step": "Ru(cyclo[C(CHCH3)CHCHCHCHCH])* → Ru* + cyclo[C(CHCH3)CHCHCHCHCH]*", "rev-vdW-DF2": [-0.2, 0.9, 2.9, 4.3], "r²SCAN+rVV10": [-0.17, 1.2, -0.1, 2.1, 3.7], "optB88-vdW": [-0.23, 1.08, 1.1, 3.1, 4.5], "RPBE": [-0.14, 1.24, -0.6, 1.7, 3.3], "bonds_at_the_saddle": "Ru–C 3.32 Å", "log10_prefactor": 12.6}, {"step": "cyclo[C(CHCH3)CHCHCHCHCH]* → cyclo[C(CHCH2)CHCHCHCHCH]* + H*", "rev-vdW-DF2": [-0.55, 0.36, 10.5, 10.9, 11.2], "r²SCAN+rVV10": [-0.67, 0.34, 10.7, 11.0, 11.3], "optB88-vdW": [-0.42, 0.51, 8.9, 9.6, 10.1], "RPBE": [-0.34, 0.54, 8.6, 9.4, 9.9], "bonds_at_the_saddle": "C–H 1.44 Å", "log10_prefactor": 14.1}, {"step": "cyclo[C(CHCH2)CHCHCHCHCH]* → cyclo[C(CHCH)CHCHCHCHCH]* + H*", "rev-vdW-DF2": [-0.22, 0.42, 9.8, 10.4, 10.8], "r²SCAN+rVV10": [-0.27, 0.43, 9.7, 10.3, 10.7], "optB88-vdW": [-0.16, 0.46, 9.3, 10.0, 10.5], "RPBE": [-0.16, 0.47, 9.3, 10.0, 10.4], "bonds_at_the_saddle": "C–H 1.63 Å", "log10_prefactor": 14.1}, {"step": "cyclo[C(CHCH)CHCHCHCHCH]* → cyclo[C(CHC)CHCHCHCHCH]* + H*", "rev-vdW-DF2": [-0.43, 0.38, 10.2, 10.7, 11.1], "r²SCAN+rVV10": [-0.52, 0.37, 10.3, 10.8, 11.2], "optB88-vdW": [-0.27, 0.48, 9.1, 9.8, 10.3], "RPBE": [-0.34, 0.47, 9.2, 9.9, 10.4], "bonds_at_the_saddle": "C–H 1.57 Å", "log10_prefactor": 14.0}, {"step": "cyclo[C(CHC)CHCHCHCHCH]* → cyclo[C(CHC)CHCCHCHCH]* + H*", "rev-vdW-DF2": [0.23, 0.83, 6.1, 7.4, 8.2], "r²SCAN+rVV10": [0.18, 0.85, 5.9, 7.2, 8.1], "optB88-vdW": [0.36, 0.96, 4.8, 6.3, 7.3], "RPBE": [0.39, 1.01, 4.3, 5.8, 6.9], "bonds_at_the_saddle": "C–H 1.64 Å", "log10_prefactor": 14.7}, {"step": "cyclo[C(CHC)CHCCHCHCH]* → cyclo[C(CHC)CCCHCHCH]* + H*", "rev-vdW-DF2": [-0.19, 0.62, 7.6, 8.6, 9.3], "r²SCAN+rVV10": [-0.26, 0.63, 7.5, 8.5, 9.3], "optB88-vdW": [-0.15, 0.65, 7.3, 8.4, 9.1], "RPBE": [-0.17, 0.65, 7.3, 8.4, 9.1], "bonds_at_the_saddle": "C–H 1.53 Å", "log10_prefactor": 14.1}, {"step": "cyclo[C(CHC)CCCHCHCH]* → CCHCHCHC(C)CHC*", "rev-vdW-DF2": [-0.38, 1.23, 0.9, 3.1, 4.7], "r²SCAN+rVV10": [-0.47, 1.34, -0.3, 2.2, 3.9], "optB88-vdW": [-0.25, 1.09, 2.3, 4.3, 5.7], "RPBE": [-0.36, 0.73, 6.2, 7.5, 8.5], "bonds_at_the_saddle": "C–C 2.37 Å", "log10_prefactor": 13.9}, {"step": "CCHCHCHC(C)CHC* → CCHC(C)CHCCHC* + H*", "rev-vdW-DF2": [-0.43, 0.83, 5.9, 7.2, 8.1], "r²SCAN+rVV10": [-0.49, 0.88, 5.4, 6.8, 7.8], "optB88-vdW": [-0.35, 0.95, 4.6, 6.1, 7.2], "RPBE": [-0.38, 0.92, 4.9, 6.4, 7.5], "bonds_at_the_saddle": "C–H 1.53 Å", "log10_prefactor": 14.5}, {"step": "cyclo[CH2CHCHCHCHCH]* → C6H6* + H*", "rev-vdW-DF2": [-0.8, 0.26, 10.2, 10.6, 10.9], "r²SCAN+rVV10": [-0.92, 0.22, 10.6, 10.9, 11.1], "optB88-vdW": [-0.66, 0.37, 9.1, 9.7, 10.1], "RPBE": [-0.6, 0.42, 8.5, 9.2, 9.6], "bonds_at_the_saddle": "C–H 1.16 Å", "log10_prefactor": 12.9}, {"step": "C6H6* → cyclo[CCHCHCHCHCH]* + H*", "rev-vdW-DF2": [-0.06, 0.57, 8.3, 9.2, 9.8], "r²SCAN+rVV10": [-0.11, 0.6, 8.0, 8.9, 9.6], "optB88-vdW": [-0.01, 0.61, 7.9, 8.8, 9.5], "RPBE": [-0.03, 0.61, 8.0, 8.9, 9.5], "bonds_at_the_saddle": "C–H 1.63 Å", "log10_prefactor": 14.2}, {"step": "cyclo[CCHCHCHCHCH]* → cyclo[CCCHCHCHCH]* + H*", "rev-vdW-DF2": [-0.23, 0.48, 9.3, 10.0, 10.5], "r²SCAN+rVV10": [-0.28, 0.5, 9.0, 9.8, 10.3], "optB88-vdW": [-0.19, 0.51, 9.0, 9.8, 10.3], "RPBE": [-0.21, 0.5, 9.1, 9.8, 10.4], "bonds_at_the_saddle": "C–H 1.63 Å", "log10_prefactor": 14.2}, {"step": "cyclo[CCCHCHCHCH]* → CCHCHCHCHC*", "rev-vdW-DF2": [-0.62, 1.28, 0.5, 2.8, 4.4], "r²SCAN+rVV10": [-0.77, 1.32, 0.1, 2.5, 4.1], "optB88-vdW": [-0.43, 1.34, -0.1, 2.3, 4.0], "RPBE": [-0.54, 1.31, 0.2, 2.6, 4.2], "bonds_at_the_saddle": "C–C 1.86 Å", "log10_prefactor": 14.1}, {"step": "CCHCHCHCHC* → CCHCHCCHC* + H*", "rev-vdW-DF2": [-0.48, 0.25, 11.5, 11.8, 12.0], "r²SCAN+rVV10": [-0.53, 0.26, 11.4, 11.7, 12.0], "optB88-vdW": [-0.44, 0.28, 11.1, 11.5, 11.8], "RPBE": [-0.46, 0.27, 11.3, 11.7, 11.9], "bonds_at_the_saddle": "C–H 1.56 Å", "log10_prefactor": 14.0}, {"step": "2 H* → H2*, with no saddle by assumption", "times": "6", "note": "Many starts of H2* fell apart as they relaxed on the learned potential PET-MAD, so the simulation lets it split and rejoin with no saddle, beside any path that has one. DFT didn't test that.", "reaction_energy_eV": {"rev-vdW-DF2": 0.81, "r²SCAN+rVV10": 0.92, "optB88-vdW": 0.74, "RPBE": 0.74}}, {"step": "H2* → H2(g)", "times": "6", "rev-vdW-DF2": [0.53, 0.53, 9.0, 9.9, 10.5], "r²SCAN+rVV10": [0.68, 0.68, 7.4, 8.6, 9.4], "optB88-vdW": [0.47, 0.47, 9.6, 10.4, 10.9], "RPBE": [0.32, 0.32, 11.3, 11.8, 12.1], "log10_prefactor": 14.6}, {"step": "Ru* → Ru(s)", "reaction_energy_eV": {"rev-vdW-DF2": -0.82, "r²SCAN+rVV10": -0.86, "optB88-vdW": -0.75, "RPBE": -0.7}}]}, {"dose": "O2", "sum": "CCHC(C)CHCCHC* + CCHCHCCHC* + 37/2 O2(g) → 14 CO2(g) + 3 H2O(g) + 6 O*", "steps": [{"step": "CCHC(C)CHCCHC* → CCHC(C)CHC* + CHC*", "rev-vdW-DF2": [-0.15, 0.94, 4.0, 5.7, 6.9], "r²SCAN+rVV10": [-0.25, 0.93, 4.1, 5.7, 6.9], "optB88-vdW": [-0.07, 1.0, 3.3, 5.1, 6.4], "RPBE": [-0.14, 1.03, 3.0, 4.9, 6.2], "bonds_at_the_saddle": "C–C 1.93 Å", "log10_prefactor": 13.9}, {"step": "CCHCHCCHC* → CHCCHCHC* + C*", "rev-vdW-DF2": [-0.06, 1.31, -0.1, 2.3, 4.0], "r²SCAN+rVV10": [-0.14, 1.35, -0.5, 2.0, 3.7], "optB88-vdW": [0.0, 1.32, -0.2, 2.2, 3.9], "RPBE": [-0.02, 1.3, 0.0, 2.4, 4.1], "bonds_at_the_saddle": "C–C 1.96 Å", "log10_prefactor": 13.9}, {"step": "CHCCHCHC* → CCHCHC* + CH*", "rev-vdW-DF2": [-1.01, 0.57, 7.2, 8.2, 9.0], "r²SCAN+rVV10": [-1.15, 0.56, 7.3, 8.3, 9.0], "optB88-vdW": [-0.9, 0.65, 6.3, 7.5, 8.3], "RPBE": [-0.92, 0.62, 6.7, 7.8, 8.5], "bonds_at_the_saddle": "C–C 1.89 Å", "log10_prefactor": 13.2}, {"step": "CCHCHC* → 2 CHC*", "rev-vdW-DF2": [0.2, 1.47, -1.1, 1.5, 3.4], "r²SCAN+rVV10": [0.11, 1.52, -1.6, 1.1, 3.0], "optB88-vdW": [0.28, 1.5, -1.4, 1.2, 3.1], "RPBE": [0.21, 1.53, -1.7, 1.0, 2.9], "bonds_at_the_saddle": "C–C 2.02 Å", "log10_prefactor": 14.5}, {"step": "O2(g) → O2*", "times": "37/2", "rev-vdW-DF2": [-2.42, 0.0, 5.2, 5.1, 5.1], "r²SCAN+rVV10": [-2.37, 0.0, 5.2, 5.1, 5.1], "optB88-vdW": [-2.47, 0.0, 5.2, 5.1, 5.1], "RPBE": [-1.76, 0.0, 5.2, 5.1, 5.1]}, {"step": "O2* → 2 O*, with no saddle by assumption", "times": "37/2", "note": "Many starts of O2* fell apart as they relaxed on the learned potential PET-MAD, so the simulation lets it split and rejoin with no saddle, beside any path that has one. DFT didn't test that.", "reaction_energy_eV": {"rev-vdW-DF2": -3.86, "r²SCAN+rVV10": -4.11, "optB88-vdW": -3.81, "RPBE": -3.61}}, {"step": "CCHC(C)CHC* + O* → CCHC(C)CH(C)O*", "rev-vdW-DF2": [1.68, 1.92, -7.4, -3.8, -1.3], "r²SCAN+rVV10": [1.8, 2.1, -9.3, -5.4, -2.7], "optB88-vdW": [1.68, 1.91, -7.2, -3.7, -1.2], "RPBE": [1.71, 1.96, -7.8, -4.2, -1.6], "bonds_at_the_saddle": "C–O 1.86 Å", "log10_prefactor": 13.1}, {"step": "CCHC(C)CH(C)O* → CCHC(C)CHO* + C*", "rev-vdW-DF2": [-1.04, 0.5, 8.4, 9.3, 9.9], "r²SCAN+rVV10": [-1.2, 0.5, 8.4, 9.3, 9.9], "optB88-vdW": [-1.08, 0.47, 8.7, 9.5, 10.1], "RPBE": [-1.21, 0.44, 9.0, 9.8, 10.4], "bonds_at_the_saddle": "C–C 2.01 Å", "log10_prefactor": 13.7}, {"step": "CCHC(C)CHO* → CCHC(C)CO* + H*", "rev-vdW-DF2": [0.07, 0.78, 6.7, 7.9, 8.7], "r²SCAN+rVV10": [0.04, 0.79, 6.6, 7.8, 8.6], "optB88-vdW": [0.19, 0.91, 5.3, 6.8, 7.7], "RPBE": [0.06, 0.93, 5.1, 6.5, 7.6], "bonds_at_the_saddle": "C–H 1.60 Å", "log10_prefactor": 14.7}, {"step": "CCHC(C)CO* → CCHCC* + CO*", "rev-vdW-DF2": [-0.64, 0.56, 8.1, 9.1, 9.8], "r²SCAN+rVV10": [-0.75, 0.56, 8.0, 9.0, 9.7], "optB88-vdW": [-0.61, 0.51, 8.6, 9.5, 10.1], "RPBE": [-0.61, 0.52, 8.5, 9.4, 10.1], "bonds_at_the_saddle": "C–C 2.12 Å", "log10_prefactor": 14.0}, {"step": "CCHCC* + O* → CCHC(C)O*", "rev-vdW-DF2": [0.5, 1.64, -4.3, -1.3, 0.9], "r²SCAN+rVV10": [0.61, 1.81, -6.1, -2.7, -0.4], "optB88-vdW": [0.47, 1.64, -4.3, -1.2, 0.9], "RPBE": [0.21, 1.72, -5.1, -1.9, 0.3], "bonds_at_the_saddle": "C–O 2.01 Å", "log10_prefactor": 13.2}, {"step": "CCHC(C)O* → CCO* + CHC*", "rev-vdW-DF2": [-0.35, 0.76, 6.0, 7.4, 8.3], "r²SCAN+rVV10": [-0.42, 0.8, 5.6, 7.0, 8.0], "optB88-vdW": [-0.35, 0.75, 6.0, 7.4, 8.3], "RPBE": [-0.38, 0.81, 5.4, 6.9, 7.9], "bonds_at_the_saddle": "C–C 2.05 Å", "log10_prefactor": 14.0}, {"step": "CCO* → CO* + C*", "rev-vdW-DF2": [-0.98, 0.49, 8.1, 8.9, 9.5], "r²SCAN+rVV10": [-1.14, 0.44, 8.6, 9.3, 9.8], "optB88-vdW": [-0.84, 0.61, 6.8, 7.8, 8.6], "RPBE": [-0.78, 0.59, 7.0, 8.0, 8.7], "bonds_at_the_saddle": "C–C 1.67 Å", "log10_prefactor": 13.2}, {"step": "CHC* + O* → CHCO*", "times": "4", "rev-vdW-DF2": [0.94, 1.72, -5.5, -2.3, -0.1], "r²SCAN+rVV10": [0.98, 1.86, -7.0, -3.6, -1.1], "optB88-vdW": [0.91, 1.64, -4.6, -1.6, 0.6], "RPBE": [0.93, 1.72, -5.6, -2.4, -0.1], "bonds_at_the_saddle": "C–O 1.89 Å", "log10_prefactor": 12.8}, {"step": "CHCO* → CO* + CH*", "times": "4", "rev-vdW-DF2": [-1.21, 0.44, 8.9, 9.8, 10.3], "r²SCAN+rVV10": [-1.23, 0.53, 8.0, 9.0, 9.6], "optB88-vdW": [-1.2, 0.41, 9.2, 10.0, 10.5], "RPBE": [-1.37, 0.18, 11.7, 12.1, 12.3], "bonds_at_the_saddle": "C–C 1.73 Å", "log10_prefactor": 13.6}, {"step": "CH* + O* → HCO*", "times": "5", "rev-vdW-DF2": [1.33, 1.9, -7.3, -3.7, -1.2], "r²SCAN+rVV10": [1.44, 2.04, -8.8, -5.0, -2.3], "optB88-vdW": [1.26, 1.81, -6.4, -3.0, -0.6], "RPBE": [1.3, 1.89, -7.3, -3.7, -1.2], "bonds_at_the_saddle": "C–O 1.90 Å", "log10_prefactor": 12.9}, {"step": "HCO* → CO* + H*", "times": "5", "rev-vdW-DF2": [-0.67, 0.53, 9.0, 9.8, 10.4], "r²SCAN+rVV10": [-0.71, 0.48, 9.5, 10.3, 10.8], "optB88-vdW": [-0.6, 0.59, 8.3, 9.2, 9.9], "RPBE": [-0.81, 0.52, 9.1, 9.9, 10.5], "bonds_at_the_saddle": "C–H 1.49 Å", "log10_prefactor": 14.5}, {"step": "C* + O* → CO*", "times": "3", "rev-vdW-DF2": [0.78, 2.29, -10.9, -6.7, -3.7], "r²SCAN+rVV10": [0.95, 2.45, -12.6, -8.1, -4.9], "optB88-vdW": [0.69, 2.28, -10.8, -6.6, -3.6], "RPBE": [0.52, 2.25, -10.5, -6.4, -3.4], "bonds_at_the_saddle": "C–O 1.76 Å", "log10_prefactor": 13.4}, {"step": "CO* + O* → CO2*", "times": "14", "rev-vdW-DF2": [1.28, 1.52, -3.3, -0.5, 1.5], "r²SCAN+rVV10": [1.24, 1.58, -4.0, -1.0, 1.0], "optB88-vdW": [1.27, 1.46, -2.7, 0.1, 2.0], "RPBE": [1.4, 1.51, -3.2, -0.4, 1.6], "bonds_at_the_saddle": "C–O 1.68 Å", "log10_prefactor": 12.9}, {"step": "CO2* → CO2(g)", "times": "14", "rev-vdW-DF2": [0.86, 0.86, 7.4, 9.0, 10.1], "r²SCAN+rVV10": [1.14, 1.14, 4.4, 6.5, 8.0], "optB88-vdW": [0.79, 0.79, 8.1, 9.6, 10.6], "RPBE": [-0.15, 0.0, 13.0, 13.1, 13.1], "log10_prefactor": 16.5}, {"step": "H* + O* → OH*", "times": "6", "rev-vdW-DF2": [0.59, 1.33, -0.3, 2.1, 3.8], "r²SCAN+rVV10": [0.61, 1.43, -1.4, 1.2, 3.0], "optB88-vdW": [0.55, 1.32, -0.2, 2.1, 3.8], "RPBE": [0.6, 1.34, -0.4, 2.0, 3.7], "bonds_at_the_saddle": "O–H 1.35 Å", "log10_prefactor": 13.8}, {"step": "2 OH* → H2O* + O*", "times": "3", "rev-vdW-DF2": [0.23, 0.61, 6.4, 7.5, 8.3], "r²SCAN+rVV10": [0.36, 0.72, 5.2, 6.5, 7.4], "optB88-vdW": [0.21, 0.56, 6.9, 7.9, 8.6], "RPBE": [-0.07, 0.46, 8.0, 8.8, 9.4], "bonds_at_the_saddle": "O–H 1.05 Å, H–O 1.48 Å", "log10_prefactor": 12.8}, {"step": "H2O* → H2O(g)", "times": "3", "rev-vdW-DF2": [0.65, 0.65, 8.6, 9.6, 10.3], "r²SCAN+rVV10": [0.78, 0.78, 7.3, 8.5, 9.4], "optB88-vdW": [0.66, 0.66, 8.5, 9.6, 10.2], "RPBE": [0.26, 0.26, 12.8, 13.1, 13.1], "log10_prefactor": 15.4}]}, {"dose": "H2", "sum": "6 H2(g) + 6 O* → 6 H2O(g)", "steps": [{"step": "H2(g) → H2*", "times": "6", "rev-vdW-DF2": [-0.53, 0.0, 5.8, 5.7, 5.7], "r²SCAN+rVV10": [-0.68, 0.0, 5.8, 5.7, 5.7], "optB88-vdW": [-0.47, 0.0, 5.8, 5.7, 5.7], "RPBE": [-0.32, 0.0, 5.8, 5.7, 5.7]}, {"step": "H2* → 2 H*, with no saddle by assumption", "times": "6", "note": "Many starts of H2* fell apart as they relaxed on the learned potential PET-MAD, so the simulation lets it split and rejoin with no saddle, beside any path that has one. DFT didn't test that.", "reaction_energy_eV": {"rev-vdW-DF2": -0.81, "r²SCAN+rVV10": -0.92, "optB88-vdW": -0.74, "RPBE": -0.74}}, {"step": "H* + O* → OH*", "times": "12", "values": "as above"}, {"step": "2 OH* → H2O* + O*", "times": "6", "values": "as above"}, {"step": "H2O* → H2O(g)", "times": "6", "values": "as above"}]}]}, "competing_reactions": {"fastest_steps_of_each_reactant_and_ligand": {"Ru(PhEt)(chd)*": [{"step": "Ru(PhEt)(chd)* → Ru(cyclo[CH2CHCHCHCHCH])(PhEt)* + H*", "values": "as above"}, {"step": "Ru(PhEt)(chd)* → Ru(cyclo[C(CHCH3)CHCHCHCHCH])(chd)* + H*", "rev-vdW-DF2": [-3.48, 0.44, 10.0, 10.6, 11.0], "r²SCAN+rVV10": [-3.83, 0.34, 11.1, 11.5, 11.7], "optB88-vdW": [-3.29, 0.6, 8.4, 9.2, 9.8], "RPBE": [-2.03, 0.86, 5.6, 6.9, 7.9], "bonds_at_the_saddle": "C–H 1.45 Å", "log10_prefactor": 14.5}, {"step": "Ru(PhEt)(chd)* → Ru(chd)* + PhEt*", "note": "Its top isn't a converged saddle, but is held where a learned potential's was.", "rev-vdW-DF2": [-3.18, 0.84, 5.0, 6.4, 7.4], "r²SCAN+rVV10": [-3.48, 0.85, 4.9, 6.3, 7.3], "optB88-vdW": [-3.05, 0.8, 5.4, 6.8, 7.7], "RPBE": [-2.04, 1.13, 1.9, 3.8, 5.2], "log10_prefactor": 13.8}, {"step": "Ru(PhEt)(chd)* → Ru(PhEt)(chd)(g)", "rev-vdW-DF2": [2.16, 2.16, -4.6, -0.6, 2.1], "r²SCAN+rVV10": [2.58, 2.58, -9.0, -4.3, -1.0], "optB88-vdW": [2.11, 2.11, -4.0, -0.2, 2.5], "RPBE": [0.05, 0.05, 13.0, 13.1, 13.1], "log10_prefactor": 18.4}], "O2*": [{"step": "O2* → 2 O*", "note": "Its lowest proposed path had no saddle. Any further barrier is the height of a pose on that path over the lowest one.", "rev-vdW-DF2": [-3.86, 0.0, 13.0, 13.1, 13.1], "r²SCAN+rVV10": [-4.11, 0.0, 13.0, 13.1, 13.1], "optB88-vdW": [-3.81, 0.0, 13.0, 13.1, 13.1], "RPBE": [-3.61, 0.0, 13.0, 13.1, 13.1], "log10_prefactor": 13.1}, {"step": "O2* → O2(g)", "rev-vdW-DF2": [2.42, 2.42, -9.1, -4.7, -1.7], "r²SCAN+rVV10": [2.37, 2.37, -8.6, -4.3, -1.3], "optB88-vdW": [2.47, 2.47, -9.6, -5.1, -2.0], "RPBE": [1.76, 1.76, -2.1, 1.1, 3.3], "log10_prefactor": 16.6}], "H2*": [{"step": "H2* → 2 H*", "rev-vdW-DF2": [-0.81, 0.03, 13.0, 13.1, 13.1], "r²SCAN+rVV10": [-0.92, 0.02, 13.0, 13.1, 13.1], "optB88-vdW": [-0.74, 0.05, 12.9, 12.9, 12.9], "RPBE": [-0.74, 0.04, 13.0, 13.0, 13.0], "bonds_at_the_saddle": "H–H 1.07 Å", "log10_prefactor": 13.3}, {"step": "H2* → H2(g)", "values": "as above"}], "PhEt*": [{"step": "PhEt* → cyclo[C(CHCH3)CHCHCHCHCH]* + H*", "rev-vdW-DF2": [-0.63, 0.11, 12.7, 12.8, 12.8], "r²SCAN+rVV10": [-0.69, 0.09, 12.9, 13.0, 13.0], "optB88-vdW": [-0.63, 0.17, 12.0, 12.2, 12.4], "RPBE": [-0.51, 0.22, 11.6, 11.8, 12.0], "bonds_at_the_saddle": "C–H 1.44 Å", "log10_prefactor": 13.7}, {"step": "PhEt* + O* → cyclo[C(CHCH3)CHCHCHCHCH]* + OH*", "rev-vdW-DF2": [-0.04, 1.3, 0.7, 2.9, 4.5], "r²SCAN+rVV10": [-0.09, 1.34, 0.2, 2.5, 4.1], "optB88-vdW": [-0.08, 1.32, 0.4, 2.7, 4.3], "RPBE": [0.09, 1.43, -0.7, 1.7, 3.5], "bonds_at_the_saddle": "C–H 1.48 Å, H–O 1.28 Å", "log10_prefactor": 14.3}, {"step": "PhEt* → PhEt(g)", "rev-vdW-DF2": [2.81, 2.81, -11.5, -6.2, -2.5], "r²SCAN+rVV10": [3.26, 3.26, -16.3, -10.2, -5.9], "optB88-vdW": [2.56, 2.56, -8.8, -4.0, -0.6], "RPBE": [0.59, 0.59, 12.1, 13.1, 13.1], "log10_prefactor": 18.5}], "chd*": [{"step": "chd* → cyclo[CH2CHCHCHCHCH]* + H*", "rev-vdW-DF2": [-0.67, 0.0, 13.0, 13.1, 13.1], "r²SCAN+rVV10": [-0.71, 0.03, 13.0, 13.1, 13.1], "optB88-vdW": [-0.68, 0.0, 13.0, 13.1, 13.1], "RPBE": [-0.65, 0.0, 13.0, 13.1, 13.1], "bonds_at_the_saddle": "C–H 1.39 Å", "log10_prefactor": 13.1}, {"step": "chd* → chd(g)", "rev-vdW-DF2": [2.73, 2.73, -10.9, -5.7, -2.2], "r²SCAN+rVV10": [3.18, 3.18, -15.7, -9.7, -5.5], "optB88-vdW": [2.5, 2.5, -8.4, -3.7, -0.4], "RPBE": [0.89, 0.89, 8.7, 10.4, 11.6], "log10_prefactor": 18.3}]}, "the_precursor_alone": {"gases_given_off_less_taken_up_per_nm2": {"H2(g)": 9.4, "Ru(PhEt)(chd)(g)": -1.8, "C6H6(g)": 0.75, "cyclo[C(CHCH2)CHCHCHCHCH](g)": 0.19}, "left_on_each_nm2": {"CCHCHC*": 1.4, "CCHC(C)CHCCHC*": 1.2, "CCHC(C)CHC*": 0.6}, "one_of_its_routes": "Ru(PhEt)(chd)(g) → Ru(s) + C6H6(g) + CCHC(C)CHCCHC* + 9/2 H2(g)", "steps": [{"step": "Ru(PhEt)(chd)(g) → Ru(PhEt)(chd)*", "values": "as above"}, {"step": "Ru(PhEt)(chd)* → Ru(cyclo[CH2CHCHCHCHCH])(PhEt)* + H*", "values": "as above"}, {"step": "Ru(cyclo[CH2CHCHCHCHCH])(PhEt)* → Ru(PhEt)* + cyclo[CH2CHCHCHCHCH]*", "values": "as above"}, {"step": "Ru(PhEt)* → Ru(cyclo[C(CHCH3)CHCHCHCHCH])* + H*", "values": "as above"}, {"step": "Ru(cyclo[C(CHCH3)CHCHCHCHCH])* → Ru* + cyclo[C(CHCH3)CHCHCHCHCH]*", "values": "as above"}, {"step": "cyclo[C(CHCH3)CHCHCHCHCH]* → cyclo[C(CHCH2)CHCHCHCHCH]* + H*", "values": "as above"}, {"step": "cyclo[C(CHCH2)CHCHCHCHCH]* → cyclo[C(CHCH)CHCHCHCHCH]* + H*", "values": "as above"}, {"step": "cyclo[C(CHCH)CHCHCHCHCH]* → cyclo[C(CHC)CHCHCHCHCH]* + H*", "values": "as above"}, {"step": "cyclo[C(CHC)CHCHCHCHCH]* → cyclo[C(CHC)CHCCHCHCH]* + H*", "values": "as above"}, {"step": "cyclo[C(CHC)CHCCHCHCH]* → cyclo[C(CHC)CCCHCHCH]* + H*", "values": "as above"}, {"step": "cyclo[C(CHC)CCCHCHCH]* → CCHCHCHC(C)CHC*", "values": "as above"}, {"step": "CCHCHCHC(C)CHC* → CCHC(C)CHCCHC* + H*", "values": "as above"}, {"step": "cyclo[CH2CHCHCHCHCH]* → C6H6* + H*", "values": "as above"}, {"step": "C6H6* → C6H6(g)", "rev-vdW-DF2": [2.67, 2.67, -11.5, -6.5, -3.0], "r²SCAN+rVV10": [3.08, 3.08, -15.8, -10.0, -6.0], "optB88-vdW": [2.39, 2.39, -8.5, -4.0, -0.9], "RPBE": [0.83, 0.83, 8.2, 9.7, 10.8], "log10_prefactor": 17.0}, {"step": "2 H* → H2*, with no saddle by assumption", "times": "9/2", "values": "as above"}, {"step": "H2* → H2(g)", "times": "9/2", "values": "as above"}, {"step": "Ru* → Ru(s)", "values": "as above"}]}, "by_thermodynamics": {"about": "Each reactant's most favourable overall reaction by itself or with the film, whatever its rate, among the calculated solids and this network's gases, by rev-vdW-DF2's free energy at 300 °C.", "Ru(PhEt)(chd)": {"reaction": "Ru(PhEt)(chd)(g) → Ru(s) + 19/2 C(s) + 9/2 CH4(g)", "electronic energy, and free energy at 200, 300 and 400 °C with each gas at 1 bar, in eV": {"rev-vdW-DF2": [-5.49, -7.85, -8.28, -8.7], "r²SCAN+rVV10": [-5.65, -8.01, -8.45, -8.86], "optB88-vdW": [-5.65, -8.01, -8.45, -8.86], "RPBE": [-4.7, -7.06, -7.49, -7.91]}, "agreement": "The functionals agree on the sign at 300 °C, where they differ by up to 0.96 eV, or 12% of its mean size."}, "O2": {"reaction": "Ru(s) + O2(g) → RuO2(s)", "electronic energy, and free energy at 200, 300 and 400 °C with each gas at 1 bar, in eV": {"rev-vdW-DF2": [-3.52, -2.56, -2.37, -2.18], "r²SCAN+rVV10": [-3.73, -2.77, -2.58, -2.4], "optB88-vdW": [-3.79, -2.83, -2.64, -2.45], "RPBE": [-2.5, -1.54, -1.35, -1.16]}, "agreement": "The functionals agree on the sign at 300 °C, where they differ by up to 1.29 eV, or 58% of its mean size."}, "H2": "none"}, "decomposition_in_the_gas": {"method": "Single points in Gaussian bases in our DFT code, on PBE0-D3(BJ) structures, for the single steps that a search with the learned potential OrbMol-v2 found likeliest. Saddles have transition-state theory's rates, and bonds that break without one a ceiling, from rejoining at every collision. The rates are for 10 Pa of the vapour in 100 Pa of N2, and are forward ones alone, so less is lost where the products rejoin. Surfaces, chains and routes of several steps aren't counted, and can be far faster. Against 5 measured rates of silanes' and aluminium alkyls' eliminations at high pressure, the rates were off by a mean factor of 18.1 in ωB97M-V, 19.8 in PBE0-D3(BJ) and 86.0 in r²SCAN-D4. As free-energy barriers, in ωB97M-V, 8 differences between them of over 0.2 eV (0.68 on average) were 29% off, and 100% had the right sign. So ωB97M-V missed our pass mark (tenfold, with differences under 50% off and 85% right in sign). No transition metal's rate was checked, nor the slowing at low pressure. These rates aren't in the simulation.", "Ru(PhEt)(chd)": {"fastest_at_400_°C": "Ru(PhEt)(chd) → Ru(chd) + PhEt", "doubts": ["A cyclic diene can pass its hydrogens to the metal and on to another ligand, or lose them as H2, in several steps, which the total lacks.", "Some of these results are doubtful; see the notes after them."], "log10 of a ceiling on the calculated channels' forward rate per second at 200, 300 and 400 °C": {"ωB97M-V": [-13.6, -7.7, -3.6], "PBE0-D3(BJ)": [-13.3, -7.5, -3.4], "r²SCAN-D4": [-14.1, -8.2, -4.0], "ωB97M(2)": [-19.7, -12.7, -7.9], "CCSD(T)": [-17.2, -10.7, -6.1]}, "notes_on_the_results": {"doubts": ["ωB97M-V's energy of Ru(PhEt)(chd) → Ru(chd) + PhEt is 33 kJ/mol below CCSD(T)'s 346 (both electronic), so the main value is unsure.", "The energy of Ru(PhEt)(chd) → Ru(chd) + PhEt by ωB97M(2) lies 50 kJ/mol outside the other functionals' 311 to 319 (all electronic). Either side may be wrong."]}}, "O2": {"fastest_at_400_°C": "O2 → 2 O", "log10 of a ceiling on the calculated channels' forward rate per second at 200, 300 and 400 °C": {"ωB97M-V": [-48.3, -38.7, -32.0], "PBE0-D3(BJ)": [-49.1, -39.4, -32.5], "r²SCAN-D4": [-51.4, -41.2, -34.1], "ωB97M(2)": [-47.9, -38.4, -31.7], "CCSD(T)": [-45.8, -36.6, -30.2]}}, "H2": {"fastest_at_400_°C": "H2 → 2 H", "log10 of a ceiling on the calculated channels' forward rate per second at 200, 300 and 400 °C": {"ωB97M-V": [-39.8, -31.6, -25.8], "PBE0-D3(BJ)": [-38.0, -30.1, -24.5], "r²SCAN-D4": [-39.4, -31.3, -25.6], "ωB97M(2)": [-39.8, -31.6, -25.8], "CCSD(T)": [-40.2, -31.9, -26.1]}}}}, "simulated_growth": {"about": "Simulated every 25 °C. Growth is the metal's atoms a nm² in the last cycle, and counts from 0.15. It's unlimited, as in chemical vapour deposition, if it's over 30 or if a dose of the precursor by itself still deposits over a quarter as much after 200 to 1,900 s of it, on the shared steps, which lack any traps or routes that this cycle's add. That deposit may then still be changing, by tenfold or more. What one reactant deposits otherwise is named at about that share, and etching is a net loss of the metal. Such rates assume an endless supply of gas. Self-limited growth needn't be saturated, since the cycle may clear the residues that stop a reactant by itself. A window is where growth is self-limited, the metal's share of the deposit is within 9 at.% of the film's, the precursor doesn't go on depositing with its residues, and no foreign solid is named. One is named only if it's favoured at the end of every dose (in unlimited growth, of the precursor's), among the elements and the incomplete set of compounds, nearly all binary, that were calculated. The face also has to hold over one atom a nm² of each of its foreign elements, even if only in whole ligands, so a solid may be favoured within a window too. Of several, the one that gains most for each of its atoms is named, though another may be more stable. Where the cycles swing, and no solid passes that test in all of them, one that passes it in over half of them is named. Wherever growth passed those tests as self-limited, up to five cycles were also run with the precursor's dose 100 times as long, and likewise with that of any co-reactant with Al or Zn. The precursor's part of a deposit is its metal, and that co-reactant's is all the rest. Unless that part was then under 4.5 atoms a nm², or under 7.5 times the usual growth, whole runs followed with the dose 10 and 100 times as long, and one that swings gives its mean. A rise from one length to the next is steep if each usual dose's length adds over 0.15 atoms a nm², and over a quarter of the usual growth. Growth doesn't count as self-limited where that part passes 45 atoms a nm² (80 for the precursor on a metal, with a co-reactant of Si or B, or with one of Al or Zn where the precursor alone deposits under 0.15) with or after a steep rise, even if it then levels off. Where the hundredfold dose gave under 45, but over 13.5 and over 22.5 times the usual growth, a dose 1,000 times as long was run too, which counts only if its own rise is steep. All those runs start from the clean face, which a longer dose can poison sooner, so a rise can be missed. All four functionals put every checked deposition from a halide, a carbonyl or RuO4 too far uphill, by about half of its enthalpy's mean size, so a lack of growth, or etching, may be false even where they agree.", "doubt": "The precursor's carbon has no sink in the model's main runs, so any that stays shuts the face, and limits the growth by assumption. A lack of deposition by the precursor alone, or a window's upper end, is therefore no sign that it's stable. Only bare C atoms and chains become graphite, so any other fragments can jam the face, and delay that by over 100 K. RuO3 leaves as fast as its vapour pressure in the model allows at 625 to 650 °C in r²SCAN+rVV10. That rate is an upper bound, and the pressure can be several powers of ten off, so any etching, onset or end of growth there is unsure. Near or below the simulated amounts of O*, DFT's layers rebuild the face or react, so their saturation is unsure, and a real face may go on reacting. Whether rev-vdW-DF2 has a window rests on which adsorbates are assumed to crowd each other.", "rev-vdW-DF2": {"outcomes": {"50 to 100 °C": "no growth of Ru", "125 to 625 °C": "self-limited growth", "650 °C": "etching"}, "°C": [100, 150, 200, 250, 300], "Ru in a cycle": [0.14], "Ru from the precursor alone, with no sink for its carbon": [0, 0, 0, 0, 0, 0.019], "Ru from the precursor alone, if its residues can form solids, and its carbon graphite, with no barrier": [0, 0, 0.0091], "C left in broken ligands by its first dose": [17], "at_100_°C_where_the_cycles_give_no_growth": {"left_on_each_nm2": {"O*": 5.3, "H*": 4.4, "C*": 0.092}, "most_limiting_step": "cyclo[C(CHC)CCCHCHCH]* → CCHCHCHC(C)CHC*, in the dose and purge of O2. Its barrier on the bare face is 1.23 eV. Made ten times faster both ways, it raises the growth a few cycles later from 0.14 to 0.71, the most of 36 tried that pile up no residue. Over the last 20 of 200 more cycles the mean growth is 0.7 with that haste, and 0.15 without."}}, "r²SCAN+rVV10": {"outcomes": {"50 to 125 °C": "no growth of Ru", "150 to 650 °C": "self-limited growth"}, "°C": [100, 150, 200, 250, 300], "Ru in a cycle": [0, 2.4], "Ru from the precursor alone, with no sink for its carbon": [0.0054, 0, 0, 0, 0, 0, 0], "Ru from the precursor alone, if its residues can form solids, and its carbon graphite, with no barrier": [0.0054, 0, 0, 0, 0.013, 0.024], "at_125_°C_where_the_cycles_give_no_growth": {"left_on_each_nm2": {"H*": 8.3, "O*": 4.6}, "most_limiting_step": "cyclo[C(CHC)CCCHCHCH]* → CCHCHCHC(C)CHC*, in the dose and purge of O2. Its barrier on the bare face is 1.34 eV. Made ten times faster both ways, it raises the growth a few cycles later from 0.07 to 0.5, the most of 33 tried that pile up no residue. Over the last 20 of 200 more cycles the mean growth is 0.5 with that haste, and 0.07 without."}}, "optB88-vdW": {"outcomes": {"50 °C": "growth; the deposit rises steeply with a longer dose of Ru(PhEt)(chd), to several layers", "75 to 350 °C": "self-limited growth", "375 °C": "growth; the deposit rises steeply with a longer dose of Ru(PhEt)(chd), to several layers", "400 to 625 °C": "self-limited growth", "650 °C": "etching"}, "°C": [100, 150, 200, 250, 300], "Ru from the precursor alone, with no sink for its carbon": [0.012, 0, 0, 0, 0, 0, 0.022], "Ru from the precursor alone, if its residues can form solids, and its carbon graphite, with no barrier": [0.012, 0, 0], "atoms a nm² in a cycle with longer doses of Ru(PhEt)(chd)": {"50 °C, where a longer dose's amounts are still changing": {"times as long": [1, 10, 100], "Ru": [140]}, "325 °C": {"times as long": [1, 10, 100], "Ru": [6.5, 21]}, "350 °C": {"times as long": [1, 10, 100], "Ru": [9.3, 34]}, "375 °C": {"times as long": [1, 10, 100], "Ru": [11, 48]}, "400 °C": {"times as long": [1, 10, 100], "Ru": [12, 37]}}, "still_changing_in_the_last_cycle": "50 °C", "where_the_layer_swings_from_cycle_to_cycle_so_that_the_last_ones'_mean_is_given": "75 °C", "C left in broken ligands by its first dose": [18]}, "RPBE": {"outcomes": {"50 to 275 °C": "no growth of Ru", "300 to 650 °C": "etching"}, "°C": [100, 150, 200, 250, 300], "Ru in a cycle": [0.0068, 0.01, 0.015, 0.018, -0.57], "Ru from the precursor alone, with no sink for its carbon": [0, 0.0083, 0, 0.0066, 0.0095, 0.014, 0.018], "Ru from the precursor alone, if its residues can form solids, and its carbon graphite, with no barrier": [0, 0.0083, 0, 0.0066, 0.0095, 0.014, 0.018], "at_275_°C_where_the_cycles_give_no_growth": {"left_on_each_nm2": {"O*": 4.3}}}, "rev-vdW-DF2, if every adsorbate crowds every other": {"50 to 75 °C": "no growth of Ru, with solid RuO2 favoured", "100 to 325 °C": "no growth of Ru, with solid C favoured", "350 to 425 °C": "self-limited growth, with solid C favoured", "450 to 625 °C": "self-limited growth", "650 °C": "etching"}}, "one_simulated_cycle": {"about": "Only the largest amounts are given.", "doses": [{"dose": "Ru(PhEt)(chd)", "gases_given_off_less_taken_up": {"H2(g)": 10, "cyclo[C(CHCH2)CHCHCHCHCH](g)": 0.047, "CO(g)": 0.0078}, "left_after_its_purge": {"O*": 3.3, "CCHC(C)CHCCHC*": 1.8, "CCHCHCCHC*": 0.73, "CCHC(C)CHC*": 0.14}}, {"dose": "O2", "gases_given_off_less_taken_up": {"O2(g)": -27, "H2O(g)": 4.0, "H2(g)": 0.076}, "left_after_its_purge": {"O*": 13}}, {"dose": "H2", "gases_given_off_less_taken_up": {"H2(g)": -10, "H2O(g)": 10}, "left_after_its_purge": {"O*": 3.3}}]}, "simulated_window_up_to_400_°C": {"r²SCAN+rVV10": "150 to 400 °C", "RPBE": "none", "what the precursor's own deposition leaves of each window if its carbon can also become graphite with no barrier": {"r²SCAN+rVV10": "150 to 400 °C"}, "caveat": "Within rev-vdW-DF2's window, a long dose of the precursor by itself favours solid C. It might go on decomposing on that solid, which the model can't show, so a real window may end far lower.", "solids_within_a_cycle": "The model keeps such atoms on top, for another dose to remove, so a real film may be less pure, or that solid."}}